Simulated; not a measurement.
{"material": "Fd-3m ZrW₂(100) on Pnnm CrB₄(101)", "family": "joints between two conductors", "design": {"substrate": "CrB4", "film": "ZrW2", "fit": 1}, "method": "One abrupt interface between two stoichiometric slabs in vacuum, at 0 K, with the film strained to the substrate. Each crystal was relaxed beforehand in r²SCAN+rVV10 in VASP. The learned potential PET-MAD ranked its faces and endings, and with D3 chose the arrangement, and but for a ferromagnet set the film's thinning and inner displacements and each slab's far face, which DFT holds as they are. r²SCAN+rVV10 in our DFT code (PAW, 480 eV, dipole correction) relaxed up to 6 Å on each side of the interface, and the same atoms of each slab alone, for up to three pairs of endings. The values are those of the pair with the highest work of separation less what its two cuts cost in the potential.", "check_against_measurements": {"summary": "The works were compared with published values for 30 pairs. The 6 pairs of solid elements, whose values rest on estimated surface energies, were 0.27 J/m² off (root mean square), but the 24 of a metal on a carbide, nitride or boride, mostly measured as liquid drops and then raised by 28% (the median by which the solid metals' calculated surface energies exceed their liquids' measured surface tensions), were 1.3 J/m² too high on average, and their differences hardly beat predicting none (1.15 against 1.26 J/m²). The work functions of 41 faces, nearly all of elements, were 0.31 eV off, and 0.11 eV too low on average. Works between other compounds, and the distance, are unchecked. About a fifth of the library was added after this comparison: most of its magnets, ordered alloys and semimetals, every crystal of over 24 atoms, and those with Pr, Nd or a noble gas.", "properties": {"work of separation": {"bar": "missed, with an error in a change of 1.18 J/m², against a bar of 0.45 and 1.44 for predicting no change", "least_change_taken_as_resolved": "1.45 J/m²"}, "contact potential": {"bar": "missed, with an error in a change of 0.41 eV, against a bar of 0.30 and 0.82 for predicting no change", "least_change_taken_as_resolved": "0.45 eV"}}}, "known_limit": "Where a line on other endings gives only their values, their warnings weren't printed. Such an ending may have a field, charge in its bands, next to no gap or rearranged atoms, as about half of those in a test of junctions did.", "warnings": ["Nothing tests whether the two crystals would react, or whether this interface could be grown. Other faces, endings or oxygen contents can give very different values."], "substrate": {"formula": "CrB4", "space_group": "Pnnm", "lattice_lengths_A": [4.706, 5.452, 2.845], "face": "(101)", "cells_in_the_ending": 1, "outer_planes_before_relaxing": "B₄, Cr₂ at 0.5 Å, B₄ at 1.0 Å, B₄ at 2.5 Å", "bare_work_function_eV": 5.34}, "film": {"formula": "ZrW2", "space_group": "Fd-3m", "lattice_lengths_A": [7.607, 7.607, 7.607], "face": "(100)", "cells_in_the_ending": 1, "outer_planes_before_relaxing": "Zr, W₂ at 1.0 Å, Zr at 1.9 Å, W₂ at 2.9 Å", "bare_work_function_eV": 3.59}, "fit": "1 cell of ZrW₂(100) on 1 of CrB₄(101), with [01-1] along [010], in 30.0 Å² and 71 atoms; the film is strained by +2.2% and +1.4% in the plane and −1.5% along its normal", "values": {"work_of_separation_J_per_m2": 5.18, "shortest_distance_across_A": 2.24, "contact_potential_eV": -1.75}, "standard_errors": {}, "definitions": {"work_of_separation_J_per_m2": "The energy to part the interface into two relaxed slabs, with the film still strained.", "shortest_distance_across_A": "The shortest distance between an atom of the substrate and one of the film.", "contact_potential_eV": "The film's work function less the substrate's, on the bare faces that join."}, "search": ["the learned potential PET-MAD, with D3's dispersion, relaxed 32 placings of 2 pairs of endings, and has a work of separation of 5.62 J/m² for this one", "CrB₄ ends, before relaxing and in one cell of its face, in B₄, Cr₂ at 0.5 Å, B₄ at 1.0 Å, B₄ at 2.5 Å", "ZrW₂ ends, before relaxing and in one cell of its face, in Zr, W₂ at 1.0 Å, Zr at 1.9 Å, W₂ at 2.9 Å"], "other_endings": ["in the same DFT with ZrW₂ ending in W₂, Zr at 1.0 Å, W₂ at 1.9 Å, Zr at 2.9 Å, which ranks 0.49 J/m² behind: contact potential −1.16 eV and work of separation 4.69 J/m²"], "bonding": "shortest distance across 2.24 Å (W–B, the film's atom first); contacts within 1.17 times their covalent radii and 0.7 Å of both atoms' shortest: W–B 20.0 per nm² at 2.24–2.78 Å, Zr–B 23.3 per nm² at 2.38–2.93 Å, Zr–Cr 6.7 per nm² at 2.69–3.34 Å, W–Cr 6.7 per nm² at 2.86–2.89 Å", "structure": {"cell_A": [[5.452, 0.0, 0.0], [0.0, 5.499, 0.0], [0.0, 0.0, 38.4]], "symbols": "B B B B Cr Cr B B B B B B B B Cr Cr B B B B B B B B Cr Cr B B B B B B B B Cr Cr B B B B B B B B Cr Cr B B B B W W Zr W W Zr W W Zr W W Zr W W Zr W W Zr W W Zr", "substrate_atoms": 50, "positions_from_the_learned_potential_A": [[3.67, 4.88, 7.48], [4.51, 2.12, 7.48], [2.05, 5.13, 7.64], [0.68, 2.38, 7.64], [0.0, 0.33, 7.96], [2.73, 3.08, 7.95], [3.45, 0.98, 8.16], [4.73, 3.73, 8.16], [1.75, 1.25, 8.32], [0.98, 4.0, 8.32], [3.71, 3.46, 9.72], [4.46, 0.71, 9.73], [2.02, 3.75, 9.9], [0.71, 1.0, 9.89], [5.45, 4.41, 10.31], [2.73, 1.66, 10.31], [3.44, 5.05, 10.69], [4.74, 2.3, 10.69], [1.74, 5.32, 10.84], [0.98, 2.57, 10.84], [3.71, 2.04, 12.16], [4.47, 4.79, 12.16], [2.01, 2.29, 12.31], [0.72, 5.04, 12.31], [0.0, 2.94, 12.71], [2.73, 0.19, 12.71], [3.44, 3.6, 13.11], [4.73, 0.85, 13.11], [1.74, 3.85, 13.26], [0.98, 1.1, 13.26], [3.7, 0.56, 14.58], [4.47, 3.31, 14.59], [2.0, 0.79, 14.73], [0.73, 3.54, 14.72], [5.45, 1.46, 15.15], [2.72, 4.22, 15.12], [3.46, 2.14, 15.57], [4.7, 4.88, 15.52], [1.77, 2.38, 15.69], [0.96, 5.11, 15.65], [3.64, 4.65, 17.03], [4.46, 1.85, 17.05], [1.93, 4.79, 17.17], [0.81, 1.98, 17.1], [5.44, 5.46, 17.45], [2.71, 2.75, 17.71], [3.51, 0.67, 18.16], [4.64, 3.51, 17.82], [1.8, 0.86, 18.16], [0.84, 3.64, 17.96], [4.16, 1.86, 30.92], [1.6, 1.85, 30.92], [2.88, 4.61, 30.11], [0.15, 3.23, 29.26], [0.15, 0.47, 29.26], [2.88, 1.85, 28.32], [1.51, 4.6, 27.39], [4.24, 4.61, 27.39], [0.15, 1.85, 26.45], [2.87, 0.48, 25.5], [2.87, 3.23, 25.5], [0.15, 4.61, 24.56], [4.23, 1.86, 23.63], [1.51, 1.86, 23.63], [2.88, 4.59, 22.67], [0.16, 3.27, 21.8], [0.14, 0.47, 21.81], [2.81, 1.82, 20.8], [1.58, 4.71, 19.77], [4.21, 4.6, 19.84], [0.01, 1.88, 19.36]], "relaxed_positions_A": [[3.67, 4.88, 7.48], [4.51, 2.12, 7.48], [2.05, 5.13, 7.64], [0.68, 2.38, 7.64], [0.0, 0.33, 7.96], [2.73, 3.08, 7.95], [3.45, 0.98, 8.16], [4.73, 3.73, 8.16], [1.75, 1.25, 8.32], [0.98, 4.0, 8.32], [3.71, 3.46, 9.72], [4.46, 0.71, 9.73], [2.02, 3.75, 9.9], [0.71, 1.0, 9.89], [5.45, 4.41, 10.31], [2.73, 1.66, 10.31], [3.44, 5.05, 10.69], [4.74, 2.3, 10.69], [1.74, 5.32, 10.84], [0.98, 2.57, 10.84], [3.71, 2.04, 12.16], [4.47, 4.79, 12.16], [2.01, 2.29, 12.31], [0.72, 5.04, 12.31], [0.0, 2.94, 12.71], [2.73, 0.19, 12.71], [3.44, 3.6, 13.11], [4.73, 0.85, 13.11], [1.74, 3.85, 13.26], [0.98, 1.1, 13.26], [3.7, 0.57, 14.59], [4.47, 3.32, 14.6], [2.0, 0.79, 14.73], [0.73, 3.54, 14.73], [5.45, 1.47, 15.16], [2.72, 4.22, 15.14], [3.46, 2.15, 15.56], [4.71, 4.89, 15.53], [1.77, 2.37, 15.68], [0.96, 5.11, 15.66], [3.63, 4.69, 17.09], [4.47, 1.86, 17.04], [1.93, 4.8, 17.2], [0.83, 1.98, 17.1], [5.45, 5.49, 17.48], [2.72, 2.75, 17.66], [3.54, 0.75, 18.13], [4.64, 3.53, 17.86], [1.82, 0.86, 18.23], [0.86, 3.63, 17.97], [4.01, 1.85, 30.96], [1.45, 1.84, 30.96], [2.73, 4.6, 30.15], [0.0, 3.22, 29.3], [0.0, 0.46, 29.3], [2.73, 1.84, 28.36], [1.36, 4.59, 27.43], [4.09, 4.59, 27.43], [-0.0, 1.84, 26.49], [2.73, 0.47, 25.54], [2.73, 3.22, 25.54], [-0.0, 4.59, 24.6], [4.08, 1.85, 23.68], [1.36, 1.85, 23.69], [2.72, 4.58, 22.73], [-0.0, 3.26, 21.83], [-0.01, 0.46, 21.84], [2.7, 1.8, 20.86], [1.4, 4.69, 19.87], [4.07, 4.63, 19.83], [-0.04, 1.89, 19.39]], "largest_force_eV_per_A": 0.052}, "run_times": ["structure search with the learned potential PET-MAD and D3 (71 atoms): 202 s on 16 vCPUs (AMD EPYC).", "r²SCAN+rVV10 relaxation of a slab in our DFT code, 5 runs (21 to 71 atoms): 33 to 193 s each on 16 vCPUs (AMD EPYC, Intel Xeon).", "r²SCAN+rVV10 single point of a slab in our DFT code, 5 runs (21 to 71 atoms): 25 to 84 s each on 16 vCPUs (AMD EPYC, Intel Xeon)."]}